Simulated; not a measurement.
{"formula": "SrEuI4", "space_group": "P2/m", "property": "refractive index and optical absorption", "method": {"name": "r²SCAN+rVV10 by independent particles, moved to HSE06's gap, without excitons, local fields, phonons or spin–orbit coupling", "program": "dft", "known_error": "We have no test on magnets, and in our tests on 54 other crystals with direct gaps over 1.2 eV, it missed the refractive index measured below the gap by 3% on average."}, "notes": ["Spin–orbit coupling, which is left out, narrows the band gap by an estimated 0.29 eV, and may move the onsets by as much.", "The onsets share the error of HSE06's gap. In our tests on three rock-salt chalcogenides of divalent europium, HSE06's gap was 1 to 1.5 eV narrower than the measured one, and we have no test on its other compounds.", "The remaining notes are on the crystal's structure and ground state.", "r²SCAN can make the volume of a compound of divalent Eu 5% too small.", "r²SCAN puts europium's filled 4f states too high, so the real gap may be much wider than r²SCAN's.", "With spin–orbit coupling a gap in r²SCAN+rVV10 is usually too narrow, so it needn't be nearer the real one than the gap without.", "r²SCAN+rVV10 can choose the wrong magnetic order, or give one to a crystal that really has none."], "caution": "Some of these results are doubtful; see the notes after them.", "structure": {"cell": {"a": 7.477, "b": 4.708, "c": 8.162, "beta": 111.32}, "sites": [["Sr", "1a", 0, 0, 0], ["Eu", "1f", 0, 0.5, 0.5], ["I", "2m", 0.2582, 0, 0.7497], ["I", "2n", 0.2592, 0.5, 0.2561]], "relaxed_in": "r²SCAN+rVV10", "starting_structure": "a calculated one from the Alexandria database"}, "values": {"refractive_index_at_long_wavelengths": 1.83, "electronic_permittivity": 3.34, "refractive_index_at_589_nm": 1.87, "refractive_index_at_589_nm_by_polarisation": {"perpendicular to the bc plane": 1.85, "along c": 1.88, "along b": 1.89}, "birefringence_at_long_wavelengths": 0.033, "birefringence_at_589_nm": 0.043, "abbe_number": 24, "onset_of_direct_absorption_at_1_per_μm_eV": 3.27, "onset_above_band_gap_eV": 0.07, "onset_of_direct_absorption_at_10_per_μm_eV": 6.69, "direct_absorption_at_589_nm_per_μm": 0, "efficiency_of_an_ideal_solar_cell_0.5_μm_thick_by_direct_absorption_percent": 2.4}, "ground_state": {"method": "r²SCAN+rVV10", "program": "dft", "energy_above_hull_meV_per_atom": 14, "magnetic_order": "ferromagnetic", "kind_of_order_is_decided_in_this_method": false}, "notes_on_the_results": {"notes": ["Every transition is moved up by 2.03 eV, which makes the least direct gap 3.20 eV, as in HSE06. That is also its band gap.", "The transition across r²SCAN+rVV10's least direct gap, at Γ, is weak: its Kane energy 2|p|²/m is 0.15 eV, as a mean over polarisations. That is summed over the 2 transitions within about 0.03 eV of the lowest. No transition at that point up to 3.0 eV higher has a mean Kane energy of 1 eV.", "Some polarisation reaches 1 per μm at 3.22 eV, and at 3.33 eV all of them do, a spread of 0.11 eV. The first polarisation lies along b and the last at 5° from a, 90° apart.", "Up to 10 eV, the mean ε₂, smoothed by 0.1 eV, has peaks of 0.61 at 3.6 eV, 0.30 at 5.9 eV, 4.9 at 7.4 eV and 6.9 at 9.4 eV.", "The shift exceeds the gap that it corrects, so the strength of the absorption near the edge is uncertain. Where that absorption is strong, the index is uncertain too, even at long wavelengths. In a magnet one shift for all transitions is crude, and those within an ion's own shell, which colour many such crystals, are missing. Local fields would lower the index and the absorption most for light polarised perpendicular to its layers. In our tests on four layered semiconductors, that index less the one within the layers was 0.2 to 0.6 too high, so a large birefringence may be half the real one, and a small one many times too small or of the wrong sign. If p, d or f levels of I form a band edge, spin–orbit coupling mixes them, which can brighten a weak or forbidden transition, though not one that parity forbids, and can shrink the spread between polarisations. r²SCAN+rVV10 misplaces the f levels of Eu, so the transitions from or to them are unreliable.", "The remaining notes are on the crystal's structure and ground state.", "The magnetic order is undecided, since the lowest states are too close to rank with confidence.", "The gap depends on the order: in r²SCAN+rVV10 and on the same k-points, another state, with opposed spins and no net moment, has a gap that is 0.10 eV wider."]}, "run_times": {"this_property": ["HSE06 single point with band energies (6 atoms, 45 k-points, bands at 9 k-points, spin-polarised): 42 s on 16 vCPUs (Intel Xeon).", "r²SCAN+rVV10 single point with independent-particle optics (6 atoms, 160 k-points, 113 bands, k·p interpolation between the k-points, spin-polarised): 31 s on 16 vCPUs (AMD EPYC).", "r²SCAN+rVV10 single point with independent-particle optics (6 atoms, 160 k-points, 1 k-point for the optics, 29 empty bands, spin-polarised): 34 s on 16 vCPUs (Intel Xeon).", "Together these used 29 vCPU-minutes."]}}